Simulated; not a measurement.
{"subject": "A step of wet etching: the In–O bond of In(OH)₂(H₂O)–OIn(OH)₂(H₂O), attacked in water by Cl⁻, with 3 further water molecules", "context": "The cluster is a free molecule that stands for one site of In₂O₃, with no lattice to hold it. A metal starts with at most four neighbours here, fewer than it has in many solids, and so may react far more easily than its film. Its levels include its uptake of water, which is taken to be fast, so they aren't like for like with a nonmetal's. It can take up only the case's own few waters, which it shares with any second metal, so it may still have too few. The etchant is met in chloride baths. Clusters and etchants are crossed systematically, so this needn't be a workable etch, and one step's rate isn't a film's etch rate.", "cluster_smiles": "[OH][In]([OH])(<-[OH2])[O:2][In:1]([OH])([OH])<-[OH2]", "etchant_smiles": "[Cl-:3]", "numbered_atoms": "1 is the centre, 2 leaves it, and 3 or an atom like it attacks. Protons on N, O, S and halogens are free to move, so the names are of the starting forms.", "total_charge": -1, "method": {"search": "A learned potential (OrbMol-v2), with a correction for the solvent that we fitted to DFT, searched at random for the complexes, intermediates and saddles, with protons passing directly or by way of the other molecules. It kept only paths on which the named etchant breaks the named bond, though a water may bind the centre too, and which leave the cluster's other bonds whole. So an attack by another of the molecules, on another bond or on a capping group may be faster. It also left out structures with a further bridge to a metal, which can be much lower. Most of that search ran on a quicker network that we taught to copy the potential, which then refined the lowest. A second search tried more of the waters on each metal, and other ways of sharing them and their protons, at the minima and saddles of the likelier paths, and a third did so again at those that then seemed to decide the barrier. DFT converged those that seemed clearly lower, and ωB97M-V chose among them. B3LYP-D4 binds each of a metal's ligands about 10 kJ/mol more weakly than ωB97M-V. That, and its liking for H₃O⁺, were then allowed for in choosing those forms, the paths and the side wells. All structures are closed shells, so no path by way of radicals, or of the solid's own electrons and holes, was searched.", "structures_and_vibrations": "B3LYP-D4 in PySCF, in a C-PCM continuum of water with SMD's radii (but at least 2 Å for metals), then converged the lowest candidates, followed each saddle downhill to both its ends by relaxations in short steps, and gave the vibrations, by differences of its forces. Its basis is def2-SVP on H to F, and def2-TZVP on heavier atoms without the main groups' f functions, with diffuse functions on N, chalcogens and halogens. Every structure, vibration and energy here is from DFT or beyond. ", "energies": "Final energies are single points by PySCF, in the def2-TZVPD basis with density fitting, in SMD's continuum of water at 25 °C, with SMD18's radii for Br and I and at least 2 Å for each metal. Elements past Kr have def2's scalar-relativistic core potentials, and there is no other relativity, no spin–orbit coupling and no counterpoise correction. The second continuum is C-PCM, with 1.2 times the van der Waals radii (1.32 Å for H, and at least 2.4 Å for metals) and no surface tensions. The values in a vacuum are on the same structures. There most ions with two or more negative charges don't bind their last electrons, which only the basis holds in. CCSD(T) is a composite estimate of its basis limit in a vacuum, with ωB97M-V's solvation energy added: Hartree–Fock in quadruple zeta, MP2's correlation extrapolated from triple and quadruple zeta (both by PySCF), and Psi4's DLPNO-CCSD(T) less its local MP2 in triple zeta, with its normal cut-offs, but for a tight one on pairs and looser ones on triples. The bases are jun-cc-pV(n+d)Z for H, B to F and Al to Cl, cc-pwCVnZ for the d block, and aug-cc-pwCVnZ less its highest diffuse shell for the heavier p block, with core potentials from Cu on. The d block's outer cores and the heavier p block's d shells are correlated, and other cores are frozen. On 14 small reactions of ours, the local approximation was 0.014 eV (0.6% of their mean size) from canonical CCSD(T) on average, and at most 0.04 eV (3%), and bound every complex a little too weakly.", "charges_and_bond_orders": "Charges, Wiberg's bond orders (both in intrinsic atomic orbitals) and frontier levels are ωB97M-V's in SMD. Atoms are numbered by their lines in that point's own structure, and angles are in degrees.", "free_energies": "A free energy adds to each method's energy the zero-point and thermal terms of a rigid rotor and harmonic oscillator, with Grimme's free-rotor entropy for soft modes, at 1 mol/L. Each state is the lowest arrangement that was found for it, with no symmetry number or entropy of conformers, so values are for one bond. Changes of conformer and of hydrogen bonds, the moves of protons away from an intermediate's centre or within the reactants' and products' complexes, and a metal's uptake of water are all taken to be fast.", "barriers_and_rates": "The barrier is the largest rise in free energy along the path, from the separate reactants, their complex, or any intermediate that is reached before that rise's top. B3LYP-D4, with estimated thermal terms, judges which minima off the path are so reached. But where such a minimum seemed deep enough to raise the barrier, and its way in lay within about 30 kJ/mol of that top, ωB97M-V at 25 °C settles it for all methods. Every method's barrier is along the path that is lowest by ωB97M-V, which needn't be its own lowest. Rates are Eyring's, with no tunnelling or recrossing. The continuum is that of pure water at 25 °C at every temperature, which is a rough stand-in for a hot or concentrated bath, and its own entropy is counted in the energy. Bringing molecules together costs a gas's entropy here, so a barrier from the separate reactants probably grows too fast with temperature, by roughly 15 kJ/mol in 100 K, and these rates give no reliable activation energy."}, "known_errors": "These calculations missed their check against measurements, in every method. On 31 measured rates of molecules in water, ωB97M-V's barriers are 13 kJ/mol (17%) off on average, which is over a hundredfold in rate. It orders 49 of 53 clearly different pairs of molecules' rates rightly, but its differences are about as far off as the measured ones are large. Against 19 etch rates of Si, Ge and their compounds, each taken as one site's barrier, it's 27 kJ/mol (30%) off, and orders only 16 of 21 clear pairs rightly, so it doesn't predict selectivities. Its 22 activation energies are 30 kJ/mol (51%) too low on average. No molecule tested an oxidation, fluoride's attack on Si, or any bond of Si or Ge but Si–O, and nothing tested HfO₂, ZrO₂, a low-k film or any III–V compound but AlN. For metals, ωB97M-V's barriers are 15 kJ/mol (29%) too low on average for eight exchanges on dissolved Al and Ga. Against nine etch rates of metals' oxides they are 44 (54%) too low, and order only 8 of 14 clear pairs rightly. In our own tests, three new searches in place of the one, with an earlier and less thorough way of following them up, moved 102 barriers by 4 kJ/mol (6%) on average, 13 of them by over 10, and by at most 26. Converging and vibrating the structures again in a triple-zeta basis on every atom moved 21 smaller cases' barriers by 1.2 kJ/mol (1.4%) on average, and by at most 4. The forces leave out the grid's response. Adding it, on a finer grid, moved 34 structures' free energies by 0.3 kJ/mol on average (0.4% of a typical barrier), and by at most 3.", "separate_reactants": {"about": "The zero of every level is the cluster alone at 1 mol/L, and the etchant together with its waters at 1 mol/L, each in the continuum. The cluster's form has OH(In) and OH(In)(In) in place of the named form's O(In)(In) and OH₂(In), since none was found that is clearly lower by ωB97M-V. Its metal has taken up no more water there, so the other levels include any that it then binds. The etchant's waters are arranged as in a further search, for forms with fewer hydrogen bonds, whose softer vibrations lower the free energy. ", "cluster": {"centre": "In6", "centre's_charge": 1.66, "centre's_neighbours": [{"atoms": "In6–O5", "group": "OH(In), which leaves", "length_ang": 2.16, "bond_order": 0.38, "charge": -0.91, "hydrogen_bonds_accepted": 0}, {"atoms": "In6–O7", "group": "OH", "length_ang": 2.063, "bond_order": 0.56, "charge": -0.96, "hydrogen_bonds_accepted": 1, "angle_from_the_leaving_atom": 94}, {"atoms": "In6–O8", "group": "OH", "length_ang": 2.091, "bond_order": 0.5, "charge": -0.92, "hydrogen_bonds_accepted": 1, "angle_from_the_leaving_atom": 99}, {"atoms": "In6–O9", "group": "OH", "length_ang": 2.041, "bond_order": 0.64, "charge": -0.98, "hydrogen_bonds_accepted": 0, "angle_from_the_leaving_atom": 112}], "highest_filled_eV": -10.6, "lowest_empty_eV": -0.136}, "etchant_with_its_waters": {"molecules": "Cl⁻ + 3 H₂O", "highest_filled_eV": -9.739, "imaginary_modes_counted_as_real_per_cm": ["16i"]}}, "mechanism": "binding first: the metal takes a new group, beside its waters or in place of one, and the bond breaks afterwards", "lowest_path_found": [{"point": "the reactants' complex", "molecules": "In₂H₁₄O₁₀ + Cl⁻", "free_energy_at_25_C_kJ_per_mol": {"ωB97M-V": -34.3, "PBE0-D3(BJ)": -21.3, "r²SCAN-D4": -46.3, "LC-ωPBE-D3(BJ)": -23.6, "ωB97M-V in C-PCM": -57.9}, "energy_without_thermal_terms_by_ωB97M-V_kJ_per_mol": -117.3, "centre": "In6", "centre's_charge": 1.58, "centre's_neighbours": [{"atoms": "In6–O5", "group": "OH(In), which leaves", "length_ang": 2.135, "bond_order": 0.4, "charge": -0.91, "hydrogen_bonds_accepted": 0}, {"atoms": "In6–O7", "group": "OH", "length_ang": 2.065, "bond_order": 0.59, "charge": -1.0, "hydrogen_bonds_accepted": 0, "angle_from_the_leaving_atom": 122}, {"atoms": "In6–O8", "group": "OH", "length_ang": 2.097, "bond_order": 0.48, "charge": -0.95, "hydrogen_bonds_accepted": 1, "angle_from_the_leaving_atom": 108}, {"atoms": "In6–O9", "group": "OH₂", "length_ang": 2.358, "bond_order": 0.23, "charge": -0.73, "hydrogen_bonds_accepted": 0, "angle_from_the_leaving_atom": 86}, {"atoms": "In6–O13", "group": "OH", "length_ang": 2.142, "bond_order": 0.44, "charge": -0.94, "hydrogen_bonds_accepted": 1, "angle_from_the_leaving_atom": 87}]}, {"point": "saddle 1", "what": "Between the two ends of its descents, In6–Cl10 forms.", "unstable_mode_per_cm": "47i", "that_mode_mostly_changes": ["In6–Cl10"], "free_energy_at_25_C_kJ_per_mol": {"ωB97M-V": -21.8, "PBE0-D3(BJ)": -11.3, "r²SCAN-D4": -31.6, "LC-ωPBE-D3(BJ)": -11.5, "ωB97M-V in C-PCM": -50.2}, "energy_without_thermal_terms_by_ωB97M-V_kJ_per_mol": -109.4, "centre": "In6", "centre's_charge": 1.56, "centre's_neighbours": [{"atoms": "In6–O5", "group": "OH(In), which leaves", "length_ang": 2.109, "bond_order": 0.42, "charge": -0.91, "hydrogen_bonds_accepted": 0}, {"atoms": "In6–O7", "group": "OH", "length_ang": 2.096, "bond_order": 0.47, "charge": -0.9, "hydrogen_bonds_accepted": 2, "angle_from_the_leaving_atom": 97}, {"atoms": "In6–O8", "group": "OH", "length_ang": 2.046, "bond_order": 0.63, "charge": -0.98, "hydrogen_bonds_accepted": 0, "angle_from_the_leaving_atom": 123}, {"atoms": "In6–O9", "group": "OH", "length_ang": 2.09, "bond_order": 0.51, "charge": -0.93, "hydrogen_bonds_accepted": 1, "angle_from_the_leaving_atom": 96}, {"atoms": "In6–Cl10", "group": "Cl", "length_ang": 3.379, "bond_order": 0.15, "charge": -0.76, "hydrogen_bonds_accepted": 3, "angle_from_the_leaving_atom": 66}]}, {"point": "intermediate 1", "what": "an intermediate with the bond whole, and a new group other than water on the metal", "molecules": "In₂H₁₂O₉Cl⁻ + H₂O", "free_energy_at_25_C_kJ_per_mol": {"ωB97M-V": -50.5, "PBE0-D3(BJ)": -37.9, "r²SCAN-D4": -62.6, "LC-ωPBE-D3(BJ)": -40.9, "ωB97M-V in C-PCM": -84.8}, "energy_without_thermal_terms_by_ωB97M-V_kJ_per_mol": -130.9, "centre": "In6", "centre's_charge": 1.45, "centre's_neighbours": [{"atoms": "In6–O5", "group": "OH(In), which leaves", "length_ang": 2.199, "bond_order": 0.34, "charge": -0.91, "hydrogen_bonds_accepted": 0}, {"atoms": "In6–O7", "group": "OH", "length_ang": 2.109, "bond_order": 0.47, "charge": -0.93, "hydrogen_bonds_accepted": 1, "angle_from_the_leaving_atom": 85}, {"atoms": "In6–O8", "group": "OH", "length_ang": 2.084, "bond_order": 0.55, "charge": -1.01, "hydrogen_bonds_accepted": 0, "angle_from_the_leaving_atom": 89}, {"atoms": "In6–O9", "group": "OH", "length_ang": 2.127, "bond_order": 0.42, "charge": -0.89, "hydrogen_bonds_accepted": 2, "angle_from_the_leaving_atom": 86}, {"atoms": "In6–Cl10", "group": "Cl", "length_ang": 2.555, "bond_order": 0.57, "charge": -0.62, "hydrogen_bonds_accepted": 0, "angle_from_the_leaving_atom": 176}]}, {"point": "saddle 2", "what": "Between the two ends of its descents, In6–O5 breaks.", "unstable_mode_per_cm": "111i", "that_mode_mostly_changes": ["O5–In6"], "free_energy_at_25_C_kJ_per_mol": {"ωB97M-V": -8.4, "PBE0-D3(BJ)": -2.5, "r²SCAN-D4": -25.3, "LC-ωPBE-D3(BJ)": 0.3, "ωB97M-V in C-PCM": -43.6}, "energy_without_thermal_terms_by_ωB97M-V_kJ_per_mol": -97.4, "centre": "In6", "centre's_charge": 1.45, "centre's_neighbours": [{"atoms": "In6–O5", "group": "OH(In), which leaves", "length_ang": 2.939, "bond_order": 0.08, "charge": -0.92, "hydrogen_bonds_accepted": 1}, {"atoms": "In6–O4", "group": "OH₂", "length_ang": 2.247, "bond_order": 0.3, "charge": -0.77, "hydrogen_bonds_accepted": 0, "angle_from_the_leaving_atom": 87}, {"atoms": "In6–O7", "group": "OH", "length_ang": 2.079, "bond_order": 0.56, "charge": -1.01, "hydrogen_bonds_accepted": 0, "angle_from_the_leaving_atom": 159}, {"atoms": "In6–O8", "group": "OH₂", "length_ang": 2.254, "bond_order": 0.29, "charge": -0.77, "hydrogen_bonds_accepted": 0, "angle_from_the_leaving_atom": 57}, {"atoms": "In6–O9", "group": "OH", "length_ang": 2.106, "bond_order": 0.48, "charge": -0.93, "hydrogen_bonds_accepted": 1, "angle_from_the_leaving_atom": 85}, {"atoms": "In6–Cl10", "group": "Cl", "length_ang": 2.499, "bond_order": 0.61, "charge": -0.59, "hydrogen_bonds_accepted": 0, "angle_from_the_leaving_atom": 81}]}, {"point": "the products' complex", "molecules": "InH₉O₆ + InH₅O₄Cl⁻", "free_energy_at_25_C_kJ_per_mol": {"ωB97M-V": -23.5, "PBE0-D3(BJ)": -11.5, "r²SCAN-D4": -36.7, "LC-ωPBE-D3(BJ)": -14.5, "ωB97M-V in C-PCM": -53.3}, "energy_without_thermal_terms_by_ωB97M-V_kJ_per_mol": -93.6, "centre": "In6", "centre's_charge": 1.46, "centre's_neighbours": [{"atoms": "In6–O5", "group": "OH(In), which leaves", "length_ang": 4.041, "bond_order": 0, "charge": -0.93, "hydrogen_bonds_accepted": 1}, {"atoms": "In6–O4", "group": "OH", "length_ang": 2.1, "bond_order": 0.47, "charge": -0.93, "hydrogen_bonds_accepted": 1}, {"atoms": "In6–O7", "group": "OH", "length_ang": 2.077, "bond_order": 0.56, "charge": -1.01, "hydrogen_bonds_accepted": 0}, {"atoms": "In6–O8", "group": "OH₂", "length_ang": 2.296, "bond_order": 0.26, "charge": -0.78, "hydrogen_bonds_accepted": 0}, {"atoms": "In6–O9", "group": "OH", "length_ang": 2.107, "bond_order": 0.46, "charge": -0.94, "hydrogen_bonds_accepted": 1}, {"atoms": "In6–Cl10", "group": "Cl", "length_ang": 2.533, "bond_order": 0.58, "charge": -0.61, "hydrogen_bonds_accepted": 0}], "imaginary_modes_counted_as_real_per_cm": ["104i"]}], "barrier": {"at_25_C_kJ_per_mol": {"ωB97M-V": 42.1, "PBE0-D3(BJ)": 35.4, "r²SCAN-D4": 37.3, "LC-ωPBE-D3(BJ)": 41.2, "ωB97M-V in C-PCM": 41.2}, "range_over_the_methods_kJ_per_mol": 6.7, "that_range_as_percent_of_ωB97M-V's_barrier": 16, "by_ωB97M-V_it_runs": "from intermediate 1 to saddle 2", "its_parts_by_ωB97M-V_kJ_per_mol": {"energy_in_a_vacuum": 15.6, "the_continuum": 17.8, "zero_point_energy": 3.5, "thermal_enthalpy": -5.1, "minus_T_times_entropy": 10.2}, "the_same_rise_by_the_structures'_B3LYP-D4_kJ_per_mol": 35.7}, "rates": [{"celsius": 25, "barrier_by_ωB97M-V_kJ_per_mol": 42.1, "log10_of_the_rate_per_second_with_1_mol_per_L_of_etchant": {"ωB97M-V": 5.4, "PBE0-D3(BJ)": 6.6, "r²SCAN-D4": 6.3, "LC-ωPBE-D3(BJ)": 5.6, "ωB97M-V in C-PCM": 5.6}}, {"celsius": 80, "barrier_by_ωB97M-V_kJ_per_mol": 43.7, "log10_of_the_rate_per_second_with_1_mol_per_L_of_etchant": {"ωB97M-V": 6.4, "PBE0-D3(BJ)": 7.4, "r²SCAN-D4": 7.1, "LC-ωPBE-D3(BJ)": 6.5, "ωB97M-V in C-PCM": 6.5}}], "net_reaction": {"about": "That bond's reaction with the neutral reagent, between separate molecules in the continuum with no explicit water, each at 1 mol/L but for water, which is pure. The form of [OH][In]([OH])(<-[OH2])[O][In]([OH])([OH])<-[OH2] that is used has OH(In) and OH(In)(In) in place of the named form's O(In)(In) and OH₂(In), since none was found that is clearly lower by ωB97M-V. Against eight measured equilibria, ωB97M-V's net reactions are 28 kJ/mol (109%) too favourable for the four in which HF replaces a borate's OH, and 6 (47%) off on average for the rest.", "smiles": "Cl + [OH][In]([OH])(<-[OH2])[O][In]([OH])([OH])<-[OH2] >> [OH][In]([OH])(<-[OH2])[Cl] + [OH][In]([OH])([OH])<-[OH2]", "free_energy_at_25_C_kJ_per_mol": {"ωB97M-V": -58.9, "PBE0-D3(BJ)": -58.3, "r²SCAN-D4": -52.1, "LC-ωPBE-D3(BJ)": -55.4, "CCSD(T)": -59.2, "ωB97M-V in C-PCM": -49.1}, "energy_without_thermal_terms_by_ωB97M-V_kJ_per_mol": -35.7}, "other_saddles_or_held_points": {"about": "These are the structures' own B3LYP-D4 energies, with no thermal terms, above the reactants' complex. None is on the paths above.", "list": [{"between": ["the products' complex", "an intermediate with the bond whole, and a new group other than water on the metal"], "is_a_saddle": true, "energy_kJ_per_mol": 32.1, "changing_bonds_ang": ["O–In 3.25"]}, {"between": ["intermediate 1", "an intermediate with the bond whole, and a new group other than water on the metal"], "is_a_saddle": true, "energy_kJ_per_mol": 38.0, "changing_bonds_ang": ["O–H 1.25", "O–H 1.59", "O–H 1.18", "O–H 1.02"]}]}, "starts_in_the_search": 11529, "doubts": ["Some of these results are doubtful; see the notes after them."], "series": ["M(OH)₂(H₂O)–OM(OH)₂(H₂O), in which what changes is the element M", "In(OH)₂(H₂O) bound to a metal through O, in which what changes is the group that leaves", "In(OH)₂(H₂O)–OIn(OH)₂(H₂O) with each etchant"], "structures_ang": {"the separate cluster": ["O 0.322 1.838 3.271", "In 0.537 1.237 1.348", "O 1.541 2.060 -0.217", "O 1.267 -0.824 1.585", "O -1.245 0.577 0.370", "In -0.916 -0.709 -1.333", "O 0.227 0.681 -2.341", "O 0.391 -2.078 -0.445", "O -2.656 -1.521 -2.023", "H 0.375 2.805 3.319", "H 1.168 1.620 -1.017", "H 0.954 -1.406 0.780", "H 2.234 -0.898 1.639", "H 0.788 0.245 -3.000", "H -0.058 -2.907 -0.220", "H -1.901 0.219 0.989", "H -3.028 -0.939 -2.705"], "the reactants' complex": ["O -1.331 1.245 -3.156", "In -0.944 -0.006 -1.517", "O -2.352 1.049 -0.097", "O 0.896 -0.999 -2.583", "O -0.212 -1.136 0.213", "In 0.196 -0.188 2.083", "O 0.619 -1.284 3.781", "O 0.651 1.823 1.699", "O 2.465 -0.612 1.597", "Cl 3.384 0.275 -1.241", "O 0.542 1.624 -0.903", "O -2.257 -1.545 -2.100", "O -1.911 0.164 2.240", "H -1.966 0.800 -3.737", "H -3.278 0.896 -0.342", "H -0.207 -1.431 4.266", "H 1.756 -0.650 -2.232", "H 0.903 -0.798 -3.534", "H 1.576 2.011 1.918", "H 0.533 -1.695 -0.056", "H 2.696 -1.551 1.681", "H 1.456 1.316 -1.102", "H 0.563 1.773 0.102", "H 2.749 -0.350 0.684", "H -2.190 -2.273 -1.464", "H -2.243 0.711 0.881", "H -2.093 0.832 2.918"], "saddle 1": ["O -0.965 -2.813 0.218", "In 0.549 0.481 -1.624", "O -0.274 -1.618 -2.052", "O 1.864 -0.783 -0.221", "O -0.974 0.664 -0.076", "In -0.573 0.519 1.990", "O 0.481 -1.292 1.923", "O -2.019 0.789 3.412", "O 0.937 1.962 2.030", "Cl -3.420 -1.017 1.009", "O 1.404 2.290 -0.506", "O 2.221 0.318 -2.878", "O -0.668 1.464 -3.033", "H -1.074 -1.573 -2.600", "H -1.836 -2.397 0.415", "H 0.887 -1.546 2.765", "H 2.680 -0.309 0.004", "H 1.427 -1.019 0.659", "H -2.782 0.292 3.065", "H -1.774 0.126 -0.233", "H 0.645 2.771 2.475", "H 1.266 2.218 0.503", "H 2.360 2.382 -0.645", "H 2.048 0.827 -3.684", "H -0.373 -2.382 0.887", "H -0.548 -2.094 -1.206", "H -1.490 1.739 -2.600"], "intermediate 1": ["O 0.589 -2.656 -2.400", "In -0.189 -0.909 -1.531", "O -1.569 -0.510 -3.078", "O 1.478 0.449 -2.271", "O -0.815 0.768 -0.321", "In 0.409 1.948 1.074", "O 1.597 2.375 -0.615", "O -1.293 3.043 1.573", "O 0.772 0.116 2.092", "Cl 1.964 3.236 2.640", "O 1.380 -1.386 0.085", "O -1.415 -1.364 2.324", "O -1.666 -2.119 -0.215", "H 0.099 -2.844 -3.213", "H -2.034 0.315 -2.879", "H 1.575 1.253 -1.628", "H 1.268 0.822 -3.141", "H 2.484 2.660 -0.350", "H -1.060 3.681 2.263", "H -1.675 0.575 0.080", "H 1.387 0.218 2.834", "H 1.341 -2.321 0.336", "H 1.207 -0.854 0.933", "H -2.149 -0.791 2.592", "H -0.605 -0.773 2.315", "H -1.485 -3.072 -0.254", "H -1.593 -1.862 0.753"], "saddle 2": ["O -0.057 -3.767 -1.294", "In -0.102 -1.740 -0.844", "O -1.929 -1.029 -1.702", "O 0.537 1.740 -0.697", "O -0.769 -1.136 1.061", "In 0.614 1.415 1.525", "O 0.878 3.438 1.927", "O -1.629 1.229 1.408", "O 2.369 0.319 1.133", "Cl 0.437 0.643 3.896", "O 1.956 -2.080 0.248", "O 1.070 -0.409 -1.997", "O -2.131 1.525 -1.226", "H -0.883 -4.009 -1.740", "H -1.923 -1.196 -2.656", "H 2.155 -1.162 0.647", "H -0.396 1.872 -0.990", "H 0.978 3.914 1.088", "H -1.953 1.487 0.506", "H -1.552 0.222 1.345", "H 2.887 0.271 1.951", "H 1.867 -2.684 1.002", "H 2.007 -0.647 -1.934", "H -0.318 -1.601 1.780", "H 0.835 0.912 -1.224", "H -2.841 1.938 -1.737", "H -2.107 0.537 -1.475"], "the products' complex": ["O 1.213 -2.607 -2.133", "In -0.150 -1.833 -0.738", "O 0.350 0.138 -1.771", "O 2.046 1.064 1.372", "O -1.636 -0.684 0.258", "In 0.620 2.573 1.053", "O 0.056 3.889 2.558", "O -0.821 1.025 1.947", "O -0.478 2.337 -0.729", "Cl 2.275 4.196 0.032", "O -1.809 -2.062 -2.444", "O -0.625 -3.690 0.160", "O 1.465 -1.348 0.792", "H 1.365 -3.541 -1.929", "H 1.304 0.252 -1.899", "H -0.234 3.041 -1.349", "H 1.685 -0.363 1.008", "H -0.593 3.456 3.134", "H -1.616 1.451 2.302", "H -1.160 0.322 1.262", "H -2.486 -1.368 -2.377", "H -1.433 -1.962 -3.334", "H -1.286 -3.551 0.854", "H -2.240 -1.290 0.712", "H 0.014 1.013 -1.353", "H 1.283 -1.773 1.644", "H 2.891 1.314 0.970"]}, "notes_on_the_results": {"doubts": ["For the products' complex: a further imaginary mode of 104i cm⁻¹ remained, though it was pushed along that mode and relaxed again."]}, "run_times": ["search by a learned potential (OrbMol-v2) plus a model of solvation (27 atoms): 719 s on 32 vCPUs (AMD EPYC).", "convergence of saddles, with the descents to their ends, by B3LYP-D4 in C-PCM water, in PySCF, 6 runs (27 atoms): 661 to 913 s each on 16 vCPUs (AMD EPYC, Intel Xeon).", "relaxation of the lowest candidates by B3LYP-D4 in C-PCM water, in PySCF, 8 runs (27 atoms): 123 to 829 s each on 16 vCPUs (AMD EPYC, Intel Xeon).", "search by a learned potential (OrbMol-v2) plus a model of solvation, 7 runs (10 to 27 atoms): 74 to 1,339 s each on 16 vCPUs (AMD EPYC, Intel Xeon).", "vibrations by B3LYP-D4 in C-PCM water, in PySCF, 5 runs (27 atoms): 755 to 1,132 s each on 32 vCPUs (AMD EPYC, Intel Xeon).", "def2-TZVPD single points in PySCF, in four functionals in SMD water, and in ωB97M-V also in C-PCM and a vacuum, 11 runs (27 atoms): 646 to 871 s each on 8 vCPUs (AMD EPYC, Intel Xeon).", "relaxation of the lowest candidates by B3LYP-D4 in C-PCM water, in PySCF, 2 runs (17 atoms): 216 to 218 s each on 8 vCPUs (AMD EPYC, Intel Xeon).", "vibrations by B3LYP-D4 in C-PCM water, in PySCF, 2 runs (17 atoms): 328 to 355 s each on 16 vCPUs (AMD EPYC).", "def2-TZVPD single points in PySCF, in four functionals in SMD water, and in ωB97M-V also in C-PCM and a vacuum, 6 runs (2 to 17 atoms): 9 to 475 s each on 4 vCPUs (AMD EPYC, Intel Xeon).", "relaxation of the lowest candidates by B3LYP-D4 in C-PCM water, in PySCF, 4 runs (2 to 10 atoms): 16 to 154 s each on 4 vCPUs (AMD EPYC, Intel Xeon).", "vibrations by B3LYP-D4 in C-PCM water, in PySCF, 4 runs (2 to 10 atoms): 7 to 196 s each on 4 vCPUs (AMD EPYC).", "search by a learned potential (OrbMol-v2) plus a model of solvation, 3 runs (2 to 10 atoms): 9 to 236 s each on 4 vCPUs (AMD EPYC)."]}